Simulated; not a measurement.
{"formula": "Zr3Fe2Pd", "space_group": "P4/mmm", "property": "orbital make-up of the electronic states", "method": {"name": "r²SCAN, with Löwdin's projections of the states", "program": "our DFT code", "known_error": "In our tests on 61 crystals, our DFT code and VASP agreed within 0.05 eV on a centre and 1 point on a share nine times in ten, but another choice of orbitals often changes a share by 10 to 60% of itself, and typically moves a centre by 0.1 eV, or by 0.3 for an early metal's d and 0.7 for a metal's p."}, "notes": ["Our DFT code projects the states on free atoms' orbitals, made orthogonal by Löwdin's method, and our own script averages over energy, so counts and shares are approximate.", "A shell's centre is the mean energy of the middle 80% of its filled states, over all its element's atoms, and its marks are the means around their 10% and 90% points. Its count includes its share of the bonds, so a formally empty shell has one too.", "Energies are from the Fermi level, and states are counted down to −12 eV, or −17 for Zr 4d. A shell may have gaps between its marks, so its centre is a mean and needn't be a level. Weight in a distant band can pull a mark far out, and the centre too.", "Densities of states are of both spins, and are converged to about 5%, except beside narrow peaks and in dips. Those at the Fermi level are averaged over about 0.1 eV, so beside a steep edge they take in its tail.", "The rest of the states lies in shells that aren't named, such as most elements' outer s, or in no orbital, as between the atoms. Most metals' empty p shells aren't projected on, so their neighbours' counts and shares take in part of that weight.", "The remaining notes are on the crystal's structure and ground state.", "r²SCAN puts the magnetic metals Cr, Fe and Co too low in energy beside many of their compounds, so one that has been made can seem unstable, most of all where that element is among its competing phases.", "r²SCAN can give a metal moments that are too large, or that the real one lacks, and can choose the wrong order."], "values": {"filled_shells": {"Zr 4d": {"electrons_per_atom": 3.1, "centre_eV": -2.22, "lower_mark_eV": -4.3, "upper_mark_eV": -0.6}, "Fe 3d": {"electrons_per_atom": 6.9, "centre_eV": -1.79, "lower_mark_eV": -3.1, "upper_mark_eV": -0.5}, "Pd 4d": {"electrons_per_atom": 9.2, "centre_eV": -3.86, "lower_mark_eV": -4.7, "upper_mark_eV": -2.3}}, "states_at_the_fermi_level_per_eV_per_atom": 0.59, "mean_states_per_eV_per_atom_in_ranges_from_the_fermi_level": {"−1.5 to 0 eV": 1.05, "−0.3 to 0 eV": 0.76, "0 to 0.3 eV": 0.65, "0 to 1.5 eV": 0.83}, "shares_at_the_fermi_level_percent": {"Zr 4d": 40, "Fe 3d": 36, "Pd 4d": 5, "the rest": 19}, "states_at_the_fermi_level_per_eV_per_atom_of_its_element": {"Zr 4d": 0.47, "Fe 3d": 0.65, "Pd 4d": 0.16}}, "structure": {"cell": {"a": 3.238, "c": 9.882}, "sites": [["Zr", "1a", 0, 0, 0], ["Zr", "2g", 0, 0, 0.3199], ["Fe", "2h", 0.5, 0.5, 0.1684], ["Pd", "1d", 0.5, 0.5, 0.5]], "relaxed_in": "r²SCAN", "starting_structure": "a calculated one from the Alexandria database"}, "ground_state": {"method": "r²SCAN", "program": "our DFT code", "energy_above_hull_meV_per_atom": 86, "magnetic_order": "antiferromagnetic"}, "notes_on_the_results": {"notes": ["Within 1.5 eV of the Fermi level the density of states, per eV and atom and averaged over about 0.1 eV, is highest (1.36) at −1.05 eV. Within 1.5 eV of the Fermi level it is lowest (0.54) at +0.05 eV."]}, "run_times": {"this_property": ["Our DFT code, r²SCAN single point with density of states (12 atoms, 363 k-points, 1,600-point k-mesh for the density of states, spin-polarised): 45 s on 16 vCPUs (AMD EPYC)."]}}